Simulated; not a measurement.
{"series": "Light impurities in Mo₂C, between the sites", "what_changes": "the guest", "about": "These values are gathered from the members' own records, and the series may have further members that aren't given here. A pair of members is compared in the methods that have both. The methods disagree on it if two put it in opposite orders, each by more than any stated margin, and it's otherwise too close to tell if one is within that margin. Signs are counted likewise. A percentage is null where the mean size is within the margin. Agreement between methods doesn't show that they're right.", "quantities": [{"quantity": "the static solution energy from the guest's element, in eV", "methods_and_checks": ["Calculated in VASP, in an ideal crystal, at r²SCAN's structures, which began from learned potentials' searches. The other methods are single points. We found no sound measurement for this sort of guest and host, so these values are unchecked."], "members": [{"member": "H", "note": "The guest's element is taken as H₂ gas.", "r²SCAN": 0.2, "r²SCAN+rVV10": 0.16, "PBEsol": -0.04, "RPBE": 0.32}, {"member": "He", "note": "The guest's element is taken as He gas.", "r²SCAN": 4.22, "r²SCAN+rVV10": 4.22, "PBEsol": 4.21, "RPBE": 4.42}, {"member": "B", "note": "The guest's element is taken as α-rhombohedral B.", "r²SCAN": 0.69, "r²SCAN+rVV10": 0.7, "PBEsol": 0.67, "RPBE": 0.68}, {"member": "N", "note": "The guest's element is taken as N₂ gas. In its lowest form the guest has taken a host atom's site, and pushed that atom out. This crystal has empty places, and in the lowest interstitial at least one of its atoms has left its own site, which may take a high barrier. By the quicker settings, the guest in the undisturbed crystal lies about 0.1 eV higher, and would have a higher solution energy, a stronger binding to vacancies and perhaps a lower barrier, by up to that much. Its own record lists a doubt.", "r²SCAN": 0.63, "r²SCAN+rVV10": 0.49, "PBEsol": 0.34, "RPBE": 1.11}, {"member": "O", "note": "The guest's element is taken as O₂ gas. This crystal has empty places, and in the lowest interstitial at least one of its atoms has left its own site, which may take a high barrier. The values assume that such an atom stays near, though it may go off altogether and leave the guest with a vacancy. By the quicker settings, the guest in the undisturbed crystal lies about 0.1 eV higher, and would have a higher solution energy, a stronger binding to vacancies and perhaps a lower barrier, by up to that much. Its own record lists a doubt.", "r²SCAN": -0.47, "r²SCAN+rVV10": -0.55, "PBEsol": -0.38, "RPBE": 0.14}, {"member": "F", "note": "The guest's element is taken as F₂ gas.", "r²SCAN": 0.3, "r²SCAN+rVV10": 0.26, "PBEsol": 0.83, "RPBE": 1.12}, {"member": "P", "note": "The guest's element is taken as P₂ gas, which is not its standard state. In its lowest form the guest has taken a host atom's site, and pushed that atom out. This crystal has empty places, and in the lowest interstitial at least one of its atoms has left its own site, which may take a high barrier. By the quicker settings, the guest in the undisturbed crystal lies about 0.3 eV higher, and would have a higher solution energy, a stronger binding to vacancies and perhaps a lower barrier, by up to that much. Its own record lists a doubt.", "r²SCAN": 1.7, "r²SCAN+rVV10": 1.57, "PBEsol": 1.52, "RPBE": 2.02}, {"member": "S", "note": "The guest's element is taken as S₂ gas, which is not its standard state. In its lowest form the guest has taken a host atom's site, and pushed that atom out. This crystal has empty places, and in the lowest interstitial at least one of its atoms has left its own site, which may take a high barrier. The values assume that such an atom stays near, though it may go off altogether and leave the guest with a vacancy. By the quicker settings, the guest in the undisturbed crystal lies about 0.4 eV higher, and would have a higher solution energy, a stronger binding to vacancies and perhaps a lower barrier, by up to that much. Its own record lists a doubt.", "r²SCAN": 2.35, "r²SCAN+rVV10": 2.2, "PBEsol": 1.99, "RPBE": 2.64}, {"member": "Cl", "note": "The guest's element is taken as Cl₂ gas. This crystal has empty places, and in the lowest interstitial at least one of its atoms has left its own site, which may take a high barrier. The values assume that such an atom stays near, though it may go off altogether and leave the guest with a vacancy. By the quicker settings, the guest in the undisturbed crystal lies about 0.4 eV higher, and would have a higher solution energy, a stronger binding to vacancies and perhaps a lower barrier, by up to that much. Its own record lists a doubt.", "r²SCAN": 4.87, "r²SCAN+rVV10": 4.72, "PBEsol": 4.74, "RPBE": 5.34}, {"member": "Br", "note": "The guest's element is taken as Br₂ gas, which is not its standard state. This crystal has empty places, and in the lowest interstitial at least one of its atoms has left its own site, which may take a high barrier. The values assume that such an atom stays near, though it may go off altogether and leave the guest with a vacancy. By the quicker settings, the guest in the undisturbed crystal lies about 0.7 eV higher, and would have a higher solution energy, a stronger binding to vacancies and perhaps a lower barrier, by up to that much. Its own record lists a doubt.", "r²SCAN": 6.74, "r²SCAN+rVV10": 6.58, "PBEsol": 6.48, "RPBE": 7.07}, {"member": "I", "note": "The guest's element is taken as I₂ gas, which is not its standard state. This crystal has empty places, and in the lowest interstitial at least one of its atoms has left its own site, which may take a high barrier. The values assume that such an atom stays near, though it may go off altogether and leave the guest with a vacancy. By the quicker settings, the guest in the undisturbed crystal lies about 1.3 eV higher, and would have a higher solution energy, a stronger binding to vacancies and perhaps a lower barrier, by up to that much. Its own record lists a doubt.", "r²SCAN": 8.92, "r²SCAN+rVV10": 8.72, "PBEsol": 8.48, "RPBE": 9.07}], "agreement": {"margin": 0.03, "all methods": {"on_each_member's_sign": {"agree": 9, "disagree": 2}, "on_each_pair's_order": {"agree": 52, "disagree": 3}}, "r²SCAN+rVV10 against r²SCAN": {"on_each_member's_sign": {"agree": 11, "disagree": 0}, "on_each_pair's_order": {"agree": 55, "disagree": 0}, "mean_difference": -0.0982, "mean_absolute_difference_as_percent_of_the_mean_size": 3.5, "mean_absolute_difference_in_changes_between_members_as_percent_of_their_mean_size": 2.4}, "PBEsol against r²SCAN": {"on_each_member's_sign": {"agree": 10, "disagree": 1}, "on_each_pair's_order": {"agree": 53, "disagree": 2}, "mean_difference": -0.119, "mean_absolute_difference_as_percent_of_the_mean_size": 8.2, "mean_absolute_difference_in_changes_between_members_as_percent_of_their_mean_size": 8.4}, "RPBE against r²SCAN": {"on_each_member's_sign": {"agree": 10, "disagree": 1}, "on_each_pair's_order": {"agree": 52, "disagree": 2, "too_close_to_tell": 1}, "mean_difference": 0.344, "mean_absolute_difference_as_percent_of_the_mean_size": 12.2, "mean_absolute_difference_in_changes_between_members_as_percent_of_their_mean_size": 8.0}}}, {"quantity": "the static migration barrier in the easiest direction, in eV", "methods_and_checks": [{"for": ["H"], "about": "Calculated in VASP, in an ideal crystal, at r²SCAN's structures, which began from learned potentials' searches. The other methods are single points. A check against measurements of hydrogen in compounds had too few cases for a verdict."}, {"for": ["He", "F", "P", "S", "Cl", "Br", "I"], "about": "Calculated in VASP, in an ideal crystal, at r²SCAN's structures, which began from learned potentials' searches. The other methods are single points. We found no sound measurement for this sort of guest and host, so these values are unchecked."}, {"for": ["B", "N", "O"], "about": "Calculated in VASP, in an ideal crystal, at r²SCAN's structures, which began from learned potentials' searches. The other methods are single points. A check against measurements of B, C, N or O in compounds had too few cases for a verdict."}], "members": [{"member": "H", "r²SCAN": 0.55, "r²SCAN+rVV10": 0.57, "PBEsol": 0.64, "RPBE": 0.54}, {"member": "He", "note": "With vacancies in equilibrium, r²SCAN has at most about 10^-2 of the guests as interstitials at 400 °C.", "r²SCAN": 0.36, "r²SCAN+rVV10": 0.39, "PBEsol": 0.35, "RPBE": 0.32}, {"member": "B", "note": "With vacancies in equilibrium, r²SCAN has at most about 10^-5 of the guests as interstitials at 400 °C. Its own record lists a doubt.", "r²SCAN": 2.2, "r²SCAN+rVV10": 2.22, "PBEsol": 2.26, "RPBE": 2.14}, {"member": "N", "note": "In its lowest form the guest has taken a host atom's site, and pushed that atom out. This crystal has empty places, and in the lowest interstitial at least one of its atoms has left its own site, which may take a high barrier. By the quicker settings, the guest in the undisturbed crystal lies about 0.1 eV higher, and would have a higher solution energy, a stronger binding to vacancies and perhaps a lower barrier, by up to that much. With vacancies in equilibrium, r²SCAN has at most about 10^-7 of the guests as interstitials at 400 °C. Its own record lists a doubt.", "r²SCAN": 1.53, "r²SCAN+rVV10": 1.57, "PBEsol": 1.72, "RPBE": 1.49}, {"member": "O", "note": "This crystal has empty places, and in the lowest interstitial at least one of its atoms has left its own site, which may take a high barrier. The values assume that such an atom stays near, though it may go off altogether and leave the guest with a vacancy. By the quicker settings, the guest in the undisturbed crystal lies about 0.1 eV higher, and would have a higher solution energy, a stronger binding to vacancies and perhaps a lower barrier, by up to that much. With vacancies in equilibrium, r²SCAN has at most about 10^-3 of the guests as interstitials at 400 °C. Its own record lists a doubt.", "r²SCAN": 0.86, "r²SCAN+rVV10": 0.84, "PBEsol": 0.91, "RPBE": 0.83}, {"member": "F", "r²SCAN": 0.45, "r²SCAN+rVV10": 0.44, "PBEsol": 0.33, "RPBE": 0.3}, {"member": "P", "note": "In its lowest form the guest has taken a host atom's site, and pushed that atom out. This crystal has empty places, and in the lowest interstitial at least one of its atoms has left its own site, which may take a high barrier. By the quicker settings, the guest in the undisturbed crystal lies about 0.3 eV higher, and would have a higher solution energy, a stronger binding to vacancies and perhaps a lower barrier, by up to that much. With vacancies in equilibrium, r²SCAN has at most about 10^-7 of the guests as interstitials at 400 °C. Its own record lists a doubt.", "r²SCAN": 1.6, "r²SCAN+rVV10": 1.57, "PBEsol": 1.51, "RPBE": 1.52}, {"member": "S", "note": "In its lowest form the guest has taken a host atom's site, and pushed that atom out. This crystal has empty places, and in the lowest interstitial at least one of its atoms has left its own site, which may take a high barrier. The values assume that such an atom stays near, though it may go off altogether and leave the guest with a vacancy. By the quicker settings, the guest in the undisturbed crystal lies about 0.4 eV higher, and would have a higher solution energy, a stronger binding to vacancies and perhaps a lower barrier, by up to that much. With vacancies in equilibrium, r²SCAN has at most about 10^-7 of the guests as interstitials at 400 °C. Its own record lists a doubt.", "r²SCAN": 1.19, "r²SCAN+rVV10": 1.18, "PBEsol": 1.29, "RPBE": 1.22}, {"member": "Cl", "note": "This crystal has empty places, and in the lowest interstitial at least one of its atoms has left its own site, which may take a high barrier. The values assume that such an atom stays near, though it may go off altogether and leave the guest with a vacancy. By the quicker settings, the guest in the undisturbed crystal lies about 0.4 eV higher, and would have a higher solution energy, a stronger binding to vacancies and perhaps a lower barrier, by up to that much. With vacancies in equilibrium, r²SCAN has at most about 10^-11 of the guests as interstitials at 400 °C. Its own record lists a doubt.", "r²SCAN": 0.64, "r²SCAN+rVV10": 0.64, "PBEsol": 0.67, "RPBE": 0.63}, {"member": "Br", "note": "This crystal has empty places, and in the lowest interstitial at least one of its atoms has left its own site, which may take a high barrier. The values assume that such an atom stays near, though it may go off altogether and leave the guest with a vacancy. By the quicker settings, the guest in the undisturbed crystal lies about 0.7 eV higher, and would have a higher solution energy, a stronger binding to vacancies and perhaps a lower barrier, by up to that much. With vacancies in equilibrium, r²SCAN has at most about 10^-19 of the guests as interstitials at 400 °C. Its own record lists a doubt.", "r²SCAN": 0.75, "r²SCAN+rVV10": 0.76, "PBEsol": 0.8, "RPBE": 0.75}, {"member": "I", "note": "This crystal has empty places, and in the lowest interstitial at least one of its atoms has left its own site, which may take a high barrier. The values assume that such an atom stays near, though it may go off altogether and leave the guest with a vacancy. By the quicker settings, the guest in the undisturbed crystal lies about 1.3 eV higher, and would have a higher solution energy, a stronger binding to vacancies and perhaps a lower barrier, by up to that much. With vacancies in equilibrium, r²SCAN has at most about 10^-26 of the guests as interstitials at 400 °C. Its own record lists a doubt.", "r²SCAN": 1.31, "r²SCAN+rVV10": 1.33, "PBEsol": 1.27, "RPBE": 1.2}], "agreement": {"margin": 0.03, "all methods": {"on_each_member's_sign": {"agree": 11, "disagree": 0}, "on_each_pair's_order": {"agree": 51, "disagree": 1, "too_close_to_tell": 3}}, "r²SCAN+rVV10 against r²SCAN": {"on_each_member's_sign": {"agree": 11, "disagree": 0}, "on_each_pair's_order": {"agree": 54, "disagree": 0, "too_close_to_tell": 1}, "mean_difference": 0.00636, "mean_absolute_difference_as_percent_of_the_mean_size": 1.8, "mean_absolute_difference_in_changes_between_members_as_percent_of_their_mean_size": 3.9}, "PBEsol against r²SCAN": {"on_each_member's_sign": {"agree": 11, "disagree": 0}, "on_each_pair's_order": {"agree": 51, "disagree": 1, "too_close_to_tell": 3}, "mean_difference": 0.0282, "mean_absolute_difference_as_percent_of_the_mean_size": 7.3, "mean_absolute_difference_in_changes_between_members_as_percent_of_their_mean_size": 15.4}, "RPBE against r²SCAN": {"on_each_member's_sign": {"agree": 11, "disagree": 0}, "on_each_pair's_order": {"agree": 52, "disagree": 0, "too_close_to_tell": 3}, "mean_difference": -0.0455, "mean_absolute_difference_as_percent_of_the_mean_size": 4.9, "mean_absolute_difference_in_changes_between_members_as_percent_of_their_mean_size": 9.0}}}, {"quantity": "log₁₀ of a lone interstitial's diffusivity in m²/s, in the fastest direction at 400 °C, by transition-state theory with the guest's own vibrations", "methods_and_checks": [{"for": ["H"], "about": "Calculated in VASP, in an ideal crystal, at r²SCAN's structures, which began from learned potentials' searches. The other methods are single points. A check against measurements of hydrogen in compounds had too few cases for a verdict."}, {"for": ["He", "F", "P", "S", "Cl", "Br", "I"], "about": "Calculated in VASP, in an ideal crystal, at r²SCAN's structures, which began from learned potentials' searches. The other methods are single points. We found no sound measurement for this sort of guest and host, so these values are unchecked."}, {"for": ["B", "N", "O"], "about": "Calculated in VASP, in an ideal crystal, at r²SCAN's structures, which began from learned potentials' searches. The other methods are single points. A check against measurements of B, C, N or O in compounds had too few cases for a verdict."}], "members": [{"member": "H", "r²SCAN": -10.8, "r²SCAN+rVV10": -11.0, "PBEsol": -11.5, "RPBE": -10.7}, {"member": "He", "note": "With vacancies in equilibrium, r²SCAN has at most about 10^-2 of the guests as interstitials at 400 °C.", "r²SCAN": -8.9, "r²SCAN+rVV10": -9.1, "PBEsol": -8.9, "RPBE": -8.7}, {"member": "B", "note": "With vacancies in equilibrium, r²SCAN has at most about 10^-5 of the guests as interstitials at 400 °C. Its own record lists a doubt.", "r²SCAN": -22.3, "r²SCAN+rVV10": -22.5, "PBEsol": -22.8, "RPBE": -21.8}, {"member": "N", "note": "In its lowest form the guest has taken a host atom's site, and pushed that atom out. This crystal has empty places, and in the lowest interstitial at least one of its atoms has left its own site, which may take a high barrier. By the quicker settings, the guest in the undisturbed crystal lies about 0.1 eV higher, and would have a higher solution energy, a stronger binding to vacancies and perhaps a lower barrier, by up to that much. With vacancies in equilibrium, r²SCAN has at most about 10^-7 of the guests as interstitials at 400 °C. Its own record lists a doubt.", "r²SCAN": -17.8, "r²SCAN+rVV10": -18.1, "PBEsol": -19.2, "RPBE": -17.5}, {"member": "O", "note": "This crystal has empty places, and in the lowest interstitial at least one of its atoms has left its own site, which may take a high barrier. The values assume that such an atom stays near, though it may go off altogether and leave the guest with a vacancy. By the quicker settings, the guest in the undisturbed crystal lies about 0.1 eV higher, and would have a higher solution energy, a stronger binding to vacancies and perhaps a lower barrier, by up to that much. With vacancies in equilibrium, r²SCAN has at most about 10^-3 of the guests as interstitials at 400 °C. Its own record lists a doubt.", "r²SCAN": -12.9, "r²SCAN+rVV10": -12.8, "PBEsol": -13.0, "RPBE": -12.6}, {"member": "F", "r²SCAN": -10.5, "r²SCAN+rVV10": -10.5, "PBEsol": -9.4, "RPBE": -9.5}, {"member": "P", "note": "In its lowest form the guest has taken a host atom's site, and pushed that atom out. This crystal has empty places, and in the lowest interstitial at least one of its atoms has left its own site, which may take a high barrier. By the quicker settings, the guest in the undisturbed crystal lies about 0.3 eV higher, and would have a higher solution energy, a stronger binding to vacancies and perhaps a lower barrier, by up to that much. With vacancies in equilibrium, r²SCAN has at most about 10^-7 of the guests as interstitials at 400 °C. Its own record lists a doubt.", "r²SCAN": -17.8, "r²SCAN+rVV10": -17.6, "PBEsol": -17.3, "RPBE": -17.3}, {"member": "S", "note": "In its lowest form the guest has taken a host atom's site, and pushed that atom out. This crystal has empty places, and in the lowest interstitial at least one of its atoms has left its own site, which may take a high barrier. The values assume that such an atom stays near, though it may go off altogether and leave the guest with a vacancy. By the quicker settings, the guest in the undisturbed crystal lies about 0.4 eV higher, and would have a higher solution energy, a stronger binding to vacancies and perhaps a lower barrier, by up to that much. With vacancies in equilibrium, r²SCAN has at most about 10^-7 of the guests as interstitials at 400 °C. Its own record lists a doubt.", "r²SCAN": -15.6, "r²SCAN+rVV10": -15.5, "PBEsol": -16.3, "RPBE": -15.9}, {"member": "Cl", "note": "This crystal has empty places, and in the lowest interstitial at least one of its atoms has left its own site, which may take a high barrier. The values assume that such an atom stays near, though it may go off altogether and leave the guest with a vacancy. By the quicker settings, the guest in the undisturbed crystal lies about 0.4 eV higher, and would have a higher solution energy, a stronger binding to vacancies and perhaps a lower barrier, by up to that much. With vacancies in equilibrium, r²SCAN has at most about 10^-11 of the guests as interstitials at 400 °C. Its own record lists a doubt.", "r²SCAN": -11.6, "r²SCAN+rVV10": -11.7, "PBEsol": -12.0, "RPBE": -11.6}, {"member": "Br", "note": "This crystal has empty places, and in the lowest interstitial at least one of its atoms has left its own site, which may take a high barrier. The values assume that such an atom stays near, though it may go off altogether and leave the guest with a vacancy. By the quicker settings, the guest in the undisturbed crystal lies about 0.7 eV higher, and would have a higher solution energy, a stronger binding to vacancies and perhaps a lower barrier, by up to that much. With vacancies in equilibrium, r²SCAN has at most about 10^-19 of the guests as interstitials at 400 °C. Its own record lists a doubt.", "r²SCAN": -12.6, "r²SCAN+rVV10": -12.6, "PBEsol": -12.9, "RPBE": -12.6}, {"member": "I", "note": "This crystal has empty places, and in the lowest interstitial at least one of its atoms has left its own site, which may take a high barrier. The values assume that such an atom stays near, though it may go off altogether and leave the guest with a vacancy. By the quicker settings, the guest in the undisturbed crystal lies about 1.3 eV higher, and would have a higher solution energy, a stronger binding to vacancies and perhaps a lower barrier, by up to that much. With vacancies in equilibrium, r²SCAN has at most about 10^-26 of the guests as interstitials at 400 °C. Its own record lists a doubt.", "r²SCAN": -17.0, "r²SCAN+rVV10": -17.1, "PBEsol": -16.7, "RPBE": -16.1}], "agreement": {"margin": 0.3, "all methods": {"on_each_member's_sign": {"agree": 11, "disagree": 0}, "on_each_pair's_order": {"agree": 51, "disagree": 0, "too_close_to_tell": 4}}, "r²SCAN+rVV10 against r²SCAN": {"on_each_member's_sign": {"agree": 11, "disagree": 0}, "on_each_pair's_order": {"agree": 52, "disagree": 0, "too_close_to_tell": 3}, "mean_difference": -0.0636, "mean_absolute_difference_as_percent_of_the_mean_size": 1.0, "mean_absolute_difference_in_changes_between_members_as_percent_of_their_mean_size": 3.9}, "PBEsol against r²SCAN": {"on_each_member's_sign": {"agree": 11, "disagree": 0}, "on_each_pair's_order": {"agree": 52, "disagree": 0, "too_close_to_tell": 3}, "mean_difference": -0.2, "mean_absolute_difference_as_percent_of_the_mean_size": 3.8, "mean_absolute_difference_in_changes_between_members_as_percent_of_their_mean_size": 16.5}, "RPBE against r²SCAN": {"on_each_member's_sign": {"agree": 11, "disagree": 0}, "on_each_pair's_order": {"agree": 51, "disagree": 0, "too_close_to_tell": 4}, "mean_difference": 0.318, "mean_absolute_difference_as_percent_of_the_mean_size": 2.6, "mean_absolute_difference_in_changes_between_members_as_percent_of_their_mean_size": 9.5}}}]}